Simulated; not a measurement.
{"formula": "Zr3Ir4", "space_group": "R-3", "property": "electric field gradients and quadrupole couplings", "method": {"name": "r²SCAN", "program": "dft", "known_error": "These runs use's own PAW data, which differ from the ground state's."}, "notes": ["The gradients are for atoms at rest. Vzz is the tensor's principal value of largest size. A coupling is the size of eQVzz/h, for the isotope's tabulated quadrupole moment Q (Stone, IAEA, INDC(NDS)-0833, 2021). A site's number counts its element's sites in the structure's order.", "Spin–orbit coupling is left out, which can move the gradients at and beside Ir. In our tests it moved some heavy elements' by next to nothing, and Bi's in Bi₂Se₃ by over half."], "caution": "Some of these results are doubtful; see the notes after them.", "structure": {"cell": {"a": 12.287, "c": 5.573}, "sites": [["Zr", "18f", 0.0386, 0.2176, 0.2296], ["Ir", "3a", 0, 0, 0], ["Ir", "3b", 0, 0, 0.5], ["Ir", "18f", 0.0416, 0.2513, 0.7219]], "relaxed_in": "r²SCAN", "starting_structure": "a calculated one from the Alexandria database"}, "values": {"sites": {"Zr": {"Vzz_1e21_V_per_m2": -5.07, "asymmetry": 0.61, "isotope": "91Zr", "quadrupole_coupling_size_MHz": 21.6, "highest_NQR_line_MHz": 6.1}, "Ir1": {"Vzz_1e21_V_per_m2": -25.3, "asymmetry": 0.0, "Vzz_axis": "along c (towards a neighbouring Ir)", "isotope": "191Ir", "quadrupole_coupling_size_MHz": 500, "highest_NQR_line_MHz": 250}, "Ir2": {"Vzz_1e21_V_per_m2": -24.3, "asymmetry": 0.0, "Vzz_axis": "along c (towards a neighbouring Ir)", "isotope": "191Ir", "quadrupole_coupling_size_MHz": 479, "highest_NQR_line_MHz": 239}, "Ir3": {"Vzz_1e21_V_per_m2": -9.54, "asymmetry": 0.78, "Vzz_axis": "towards a neighbouring Ir", "isotope": "191Ir", "quadrupole_coupling_size_MHz": 188, "highest_NQR_line_MHz": 103}}}, "ground_state": {"method": "r²SCAN", "program": "dft", "energy_above_hull_meV_per_atom": 75, "magnetic_order": "none"}, "notes_on_the_results": {"notes": ["By Löwdin's projections in the DFT code, Ir1's d orbitals hold 8.04 electrons, and dxy + dx²−y² − (dxz + dyz)/2 − dz² is 0.00, with z along the axis of Vzz; Ir2's d orbitals hold 8.09 electrons, and dxy + dx²−y² − (dxz + dyz)/2 − dz² is −0.02, with z along the axis of Vzz; Ir3's d orbitals hold 8.06 electrons, and dxy + dx²−y² − (dxz + dyz)/2 − dz² is −0.04, with z along the axis of Vzz. These counts move charge from anions to cations, so they compare only between sites with like neighbours, and to about 0.03 electron. A positive imbalance makes Vzz more positive, but uneven p orbitals, which aren't counted, often outweigh it.", "The gradient at Ir1, Ir2 and Ir3 is less sure than the known error says.", "At Zr, a coarser mesh of k-points may change the gradient by up to a quarter, or by 0.04 × 10²¹ V/m² where it is small."]}, "run_times": {"this_property": ["r²SCAN single point with electric field gradients (14 atoms, 896 k-points): 2.9 min on 4 vCPUs (Intel Xeon).", "r²SCAN single point with electric field gradients on a coarser k-mesh as a check (14 atoms, 432 k-points): 73 s on 4 vCPUs (Intel Xeon).", "r²SCAN single point (14 atoms, 432 k-points): 19 s on 16 vCPUs (Intel Xeon).", "Together these used 22 vCPU-minutes."]}}